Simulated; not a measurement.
{"formula": "LiTl2PS4", "space_group": "Fddd", "property": "refractive index and optical absorption", "method": {"name": "r²SCAN+rVV10 by independent particles, moved to HSE06's gap, without excitons, local fields, phonons or spin–orbit coupling", "program": "dft", "known_error": "In our tests on 54 crystals with direct gaps over 1.2 eV, it missed the refractive index measured below the gap by 3% on average, while Abbe numbers were about a quarter too high, and absorption near the edge was often only half the measured."}, "notes": ["Local fields would lower the index and the absorption most for light polarised perpendicular to its layers. In our tests on four layered semiconductors, that index less the one within the layers was 0.2 to 0.6 too high, so a large birefringence may be half the real one, and a small one many times too small or of the wrong sign. If p, d or f levels of Tl form a band edge, spin–orbit coupling mixes them, which can brighten a weak or forbidden transition, though not one that parity forbids, and can shrink the spread between polarisations.", "The onsets share the error of HSE06's gap. In our tests on 150 semiconductors to which it gave 1 to 4 eV, HSE06 missed the measured gap by 0.3 eV on average, and was up to about 1 eV too narrow in ionic ones.", "Coordinates of k are in the reciprocal axes of the conventional cell.", "The remaining notes are on the crystal's structure and ground state.", "The gap in r²SCAN+rVV10 is typically 20 to 30% too narrow, by our tests.", "With spin–orbit coupling a gap in r²SCAN+rVV10 is usually too narrow, so it needn't be nearer the real one than the gap without."], "caution": "Some of these results are doubtful; see the notes after them.", "values": {"refractive_index_at_long_wavelengths": 2.37, "electronic_permittivity": 5.63, "refractive_index_at_589_nm": 2.52, "refractive_index_at_589_nm_by_polarisation": {"along a": 2.51, "along b": 2.55, "along c": 2.5}, "birefringence_at_long_wavelengths": 0.037, "birefringence_at_589_nm": 0.054, "abbe_number": 11, "onset_of_direct_absorption_at_1_per_μm_eV": 2.95, "onset_above_band_gap_eV": 0.21, "onset_of_direct_absorption_at_10_per_μm_eV": 3.64, "direct_absorption_at_589_nm_per_μm": 0, "efficiency_of_an_ideal_solar_cell_0.5_μm_thick_by_direct_absorption_percent": 5.0}, "structure": {"origin_choice": 2, "cell": {"a": 5.787, "b": 12.035, "c": 22.914}, "sites": [["Li", "8a", 0.125, 0.125, 0.125], ["Tl", "16g", 0.125, 0.125, 0.3098], ["P", "8b", 0.125, 0.125, 0.625], ["S", "32h", 0.0815, 0.2756, 0.8245]], "relaxed_in": "r²SCAN+rVV10", "starting_structure": "a calculated one from the Alexandria database"}, "ground_state": {"method": "r²SCAN+rVV10", "program": "dft", "energy_above_hull_meV_per_atom": 57, "magnetic_order": "none"}, "notes_on_the_results": {"notes": ["Every transition is moved up by 0.56 eV, which makes the least direct gap 2.79 eV, as in HSE06. The band gap in HSE06 is 2.74 eV, and without phonons nothing is absorbed between the two.", "The transition across r²SCAN+rVV10's least direct gap, at a point near k = (0, 0.5, 0), is weak: its Kane energy 2|p|²/m is 0.05 eV, as a mean over polarisations (0.15 along a, 0.00 along b and 0.00 along c). The first transition at that point whose mean Kane energy is 1 eV or more lies 0.88 eV higher.", "Some polarisation reaches 1 per μm at 2.93 eV, and at 3.03 eV all of them do, a spread of 0.10 eV. By axis, it is first reached at 2.98 eV along a, 2.93 eV along b and 3.03 eV along c.", "Up to 10 eV, the mean ε₂, smoothed by 0.1 eV, has a peak of 8.5 at 6.6 eV.", "Sunlight (AM1.5G) offers 3.7 mA/cm² above the band gap of 2.74 eV, of which a film 500 nm thick on a mirror, with no reflection at its front, absorbs 2.2 by direct transitions. With only the radiative loss of a perfect absorber with that gap, a film's efficiency would be 5.0%.", "Spin–orbit coupling, which is left out, narrows the least direct gap by 0.14 eV, and may move the onsets by as much. The Abbe number would be lower, with the edge so near to blue light."]}, "run_times": {"this_property": ["HSE06 single point with band energies (16 atoms, 30 k-points, bands at 6 k-points): 25 s on 16 vCPUs (Intel Xeon).", "r²SCAN+rVV10 single point with independent-particle optics (16 atoms, 48 k-points, 24-point k-mesh for the optics, 131 bands, k·p interpolation between the k-points): 78 s on 4 vCPUs (Intel Xeon).", "r²SCAN+rVV10 single point with independent-particle optics (16 atoms, 48 k-points, 1 k-point for the optics, 28 empty bands): 47 s on 4 vCPUs (Intel Xeon).", "Together these used 15 vCPU-minutes."]}}